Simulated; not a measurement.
{"formula": "SrAuGa3", "space_group": "I4mm", "property": "relaxed structure and formation energy", "method": {"name": "r²SCAN", "program": "our DFT code", "known_error": "On alloys and other crystals with few anions or none in our tests, it missed measured formation enthalpies by 0.05 eV per atom and volumes by 1.5% on average. Its competing phases and elements may have used any of our builds. Put on one zero, their energies agreed within 0.13 meV per atom in nine of ten, but about one magnetic run in fifty ended in another state."}, "notes": ["A learned potential took the relaxation's first steps, and DFT finished it. No distortion of lower symmetry was looked for, except any that an order of spins or orbitals brings, so the crystal may be unstable against one.", "The values with spin–orbit coupling rest on a further run, with no atom moved. All the others leave it out. In our tests on six compounds, our DFT code and VASP differed by 0.01 eV per atom on average in the coupling's effect on the formation energy.", "The hull is built from a list of measured and predicted phases of these elements, in the same method. Most of those were relaxed by a learned potential and then loosely by DFT, which in a few left the potential's cell as it was.", "In our tests the cohesive energies of 22 transition metals missed by 0.4 eV per atom on average, and a compound carries its elements' errors in proportion.", "The states at the Fermi level are averaged over about 0.1 eV.", "A label such as Ga1 counts that element's sites, in the structure's order.", "The formation energy is relative to fcc Sr (ferromagnetic in r²SCAN, unlike the real metal; the moments lower that metal by about 8 meV per Sr atom), fcc Au and α-Ga."], "structure": {"cell": {"a": 4.357, "c": 11.109}, "sites": [["Sr", "2a", 0, 0, 0], ["Au", "2a", 0, 0, 0.38], ["Ga", "2a", 0, 0, 0.6118], ["Ga", "4b", 0, 0.5, 0.2472]], "relaxed_in": "r²SCAN", "before_relaxation": {"source": "a calculated one from the Open Quantum Materials Database", "space_group": "I4mm", "cell": {"a": 4.412, "c": 11.204}, "sites": [["Sr", "2a", 0, 0, 0], ["Au", "2a", 0, 0, 0.3813], ["Ga", "2a", 0, 0, 0.6125], ["Ga", "4b", 0, 0.5, 0.2481]]}}, "values": {"formation_energy_eV_per_atom": -0.586, "energy_above_hull_meV_per_atom": 6, "cohesive_energy_eV_per_atom": 3.33, "band_gap_eV": 0.0, "states_at_fermi_level_per_eV_per_atom": 0.33, "unenhanced_sommerfeld_coefficient_mJ_per_K2_per_mol_of_atoms": 0.79, "density_g_per_cm3": 7.78, "volume_Å3_per_atom": 21.09, "magnetic_order": "none", "formation_energy_with_spin_orbit_eV_per_atom": -0.598, "band_gap_with_spin_orbit_eV": 0.0, "states_at_fermi_level_with_spin_orbit_per_eV_per_atom": 0.34, "dimensions_of_bonding": 3, "is_polar": true, "nearest_neighbours_Å": {"Au–Ga": 2.58, "Sr–Ga": 3.32}, "neighbours": {"Sr": "12 Ga (4 at 3.32, 4 at 3.51 and 4 at 3.55 Å) and 4 Au at 3.36 Å", "Au": "5 Ga (1 at 2.58 and 4 at 2.63 Å) and 4 Sr at 3.36 Å", "Ga1": "1 Au at 2.58 Å, 4 Ga at 2.65 Å and 4 Sr at 3.32 Å", "Ga2": "2 Au at 2.63 Å, 6 Ga (2 at 2.65 and 4 at 3.08 Å) and 4 Sr (2 at 3.51 and 2 at 3.55 Å) [distorted cuboctahedron]"}, "lowest_mixture_of_other_formulas": [{"formula": "Sr2Au3Ga5", "space_group": "Ibam", "share_of_atoms": 0.5, "formation_energy_eV_per_atom": -0.615, "structure_is_from": "Alexandria"}, {"formula": "Sr2AuGa7", "space_group": "P4mm", "share_of_atoms": 0.5, "formation_energy_eV_per_atom": -0.535, "structure_is_by_analogy": true}], "energy_above_that_mixture_meV_per_atom": -11}, "notes_on_the_results": {"notes": ["The crystal lies 6 meV per atom above another structure of this formula, one built by analogy with a form of SrPdGa₃, in space group Cmcm. That structure has a formation energy of −0.593 eV per atom and 21.0 Å³ per atom, and is listed with 10 atoms in its primitive cell. On its own mesh of k-points, that structure's gap is zero in r²SCAN.", "The relaxed crystal is itself among the listed phases, one built by analogy with a form of SrAuIn₃.", "No moments survive from a start with parallel spins."]}, "run_times": {"relaxation_and_ground_state": ["The learned potential PET-MAD, first guess at the structure, which DFT may not use (5 atoms): 13 s on 4 vCPUs (AMD EPYC).", "Our DFT code, r²SCAN single point, 4 runs (5 atoms): from 7 s (288 k-points, light settings) to 14 s (864 k-points) on 4 vCPUs (AMD EPYC), summing to 39 s.", "Our DFT code, r²SCAN relaxation, 2 runs (5 atoms): 20 s (400 k-points, 7 steps) and 20 s (864 k-points, 5 steps) on 4 vCPUs (AMD EPYC).", "Our DFT code, r²SCAN single point with band energies (5 atoms, 512 k-points, bands at 184 k-points): 18 s on 4 vCPUs (AMD EPYC).", "Our DFT code, r²SCAN single point with density of states (5 atoms, 243 k-points, 1,944-point k-mesh for the density of states): 16 s on 4 vCPUs (AMD EPYC).", "Our DFT code, r²SCAN+SOC single point with density of states (5 atoms, 243 k-points, 1,944-point k-mesh for the density of states): 18 s on 16 vCPUs (AMD EPYC).", "Together these used 13 vCPU-minutes."]}}